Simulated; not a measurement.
{"material": "amorphous SiO₂/largely crystalline HfO₂ with an oxide layer of 75% Dy and 25% La", "family": "dipole layers between amorphous silica and largely crystalline hafnia", "design": {"dopant": "La", "codopant": "Dy", "share": 75}, "added_cations_1e14_per_cm2": {"Dy": 5.44, "La": 1.81}, "method": "Learned potentials made this structure. NEP89 quenched the two films, and PET-MAD relaxed them, and then, with every mass set to 25 u, melted the middle of the stack at 5000 K, held it at 3200 K for 4.5 ps, cooled it to 1400 K in 9 ps and then to 100 K, and relaxed it. r²SCAN in our DFT code at 500 eV (PAW, Γ point, dipole correction) then relaxed it for up to 12 steps, towards 0.12 eV/Å. Atoms tagged 0 stayed where the potentials put them, and those tagged 2 moved as one body. The undoped stacks' and crystalline oxides' values were calculated beforehand in our DFT code, with the same PAW files. A threshold shift is the vacuum step of a blank, which is the same stack with a layer of HfO₂, less this stack's. The learned potential is poor for open 4f shells, so it melted Y in place of Dy, and only the DFT relaxation tells the two apart. There Dy is trivalent, with its 4f electrons held in the core, so their levels are left out of the gap.", "check_against_measurements": "This method missed its check: for six elements, differences between mean shifts were 0.32 V off, where 0.25 was allowed and predicting no change gives 0.44. That supports a large change's direction, and not its size. The other quantities are unchecked. Measured with Dy alone, in other stacks: about −0.25 V from a 1 nm cap, of which an unknown share reached the interface (Van Elshocht et al., Journal of Vacuum Science and Technology B 27, 209, 2009).", "limits": "There is no silicon channel, gate metal or fixed charge, and the layer was put at the interface by hand. The potentials have no explicit long-range electrostatics. PET-MAD's energies favour large dipoles more than r²SCAN's do, so it probably exaggerates differences between layers. The slab's free faces can set its gap. The melt's height is fixed by an assumed volume for each oxide, which the added thickness mostly repeats.", "note": "This is one small glass. Its step scatters from glass to glass by 0.6 to 1.2 V, depending on the layer, so only the mean of many is a prediction. A state's shares are as our DFT code divides it among the atoms, and another division would give other shares.", "caution": "Some of these results are doubtful; see the notes after them.", "zero_of_the_shifts": "The blank only adds HfO₂ to HfO₂, which should shift nothing, yet its vacuum step lies 0.26 ± 0.05 V from that of the stack with no layer, for an unknown cause. So the zero of these shifts is unsure by about that much, and those from the blank were mostly more negative than the measured ones.", "threshold_shift_of_all_cells_V": {"mean": -0.403, "standard_error": 0.076, "cells": 128, "mean_from_the_stack_with_no_layer": -0.138}, "r2SCAN": {"vacuum_step_hafnia_less_silica_eV": -0.838, "slab_gap_eV": 4.185, "highest_filled_state_shares": {"Si": 0.0, "O": 0.93, "Hf": 0.04, "Dy": 0.02, "La": 0.0}, "lowest_empty_state_shares": {"Si": 0.05, "O": 0.6, "Hf": 0.06, "Dy": 0.25, "La": 0.04}, "threshold_shift_V": -1.028, "largest_force_left_eV_per_angstrom": 0.089, "dopants": {"Dy": {"effective_coordination_number": 5.04, "oxygen_bond_angstrom": 2.239, "share_of_its_oxygens_on_Si": 0.43, "share_of_its_oxygens_on_Hf": 0.57}, "La": {"effective_coordination_number": 6.29, "oxygen_bond_angstrom": 2.419, "share_of_its_oxygens_on_Si": 0.17, "share_of_its_oxygens_on_Hf": 0.83}}, "Si_O_Si_bridges": 43, "oxygens_on_one_Si": 10, "O_O_bonds": 0}, "structure_from_the_learned_potentials": {"cell_angstrom": [10.5, 10.5, 29.0], "elements": "Si O O O O Si O Si O O O O O O O O Si O O O O Si Si O Si Si Si Si O O O O O O O O O Si O O O Si Si O O O Si O Si Si Si Si O O Si O O O O O O O Si Si O O Si Si O Si O O O O O O O Hf O O O O O O Hf Hf Hf Hf Hf Hf Hf O O Hf Hf Hf Hf Hf Hf Hf Hf Hf Hf O O O O O Hf O O O Hf O O Hf O O O O O O O O O O O O O Hf O O Hf O O O O O Hf O O O O O O Dy O O O O O Dy Dy O O O O Dy O La La O Dy Dy", "tags": "00000110011001011111111110001000100000011011111001110100100101001111111022111212111212111222212111111221221221112122111222122212221122221112211211111111111111111111", "positions_angstrom": [[9.438, 1.567, 7.17], [3.667, 6.087, 7.329], [10.252, 8.343, 5.549], [7.912, 2.169, 7.322], [0.241, 3.894, 8.451], [0.598, 7.958, 11.818], [3.651, 6.052, 13.23], [0.986, 3.529, 7.077], [6.335, 0.138, 7.084], [5.496, 8.463, 11.499], [4.007, 3.536, 9.882], [3.45, 8.221, 8.852], [4.907, 9.695, 5.192], [9.851, 4.746, 10.9], [9.073, 8.654, 8.048], [1.254, 1.147, 15.631], [8.976, 8.889, 13.703], [5.959, 2.743, 11.524], [6.07, 5.985, 11.839], [1.665, 2.404, 10.125], [1.317, 6.503, 12.008], [6.189, 7.169, 10.696], [5.314, 5.99, 13.321], [9.712, 10.364, 13.477], [0.01, 5.093, 9.498], [6.342, 1.71, 7.439], [2.511, 9.424, 8.262], [1.383, 8.343, 5.752], [7.535, 9.085, 13.008], [2.467, 2.821, 7.2], [5.47, 8.047, 7.132], [5.261, 2.635, 6.623], [8.869, 2.238, 16.41], [9.355, 0.16, 6.389], [1.267, 4.969, 6.403], [10.402, 2.577, 6.314], [9.43, 6.233, 8.789], [3.481, 10.419, 5.604], [10.253, 1.352, 8.563], [1.802, 10.34, 9.391], [5.39, 6.657, 9.387], [2.72, 5.62, 6.082], [2.472, 3.802, 10.334], [8.222, 1.476, 11.964], [5.974, 1.964, 8.992], [6.597, 1.865, 14.049], [2.233, 5.422, 12.785], [7.583, 8.795, 5.804], [6.082, 9.27, 6.269], [5.03, 2.285, 10.258], [7.106, 2.472, 12.625], [9.104, 7.694, 9.365], [2.229, 6.995, 5.319], [0.046, 0.663, 11.107], [9.071, 9.065, 6.46], [2.196, 9.582, 5.034], [1.23, 4.85, 13.944], [1.453, 8.596, 7.358], [3.56, 4.339, 5.416], [7.691, 7.612, 10.221], [3.37, 10.364, 7.244], [10.327, 8.111, 10.381], [4.518, 7.212, 8.141], [3.714, 2.834, 6.103], [7.878, 3.81, 13.113], [5.74, 7.428, 13.947], [9.724, 1.133, 12.413], [5.967, 8.762, 13.077], [2.517, 4.049, 11.963], [0.803, 1.095, 9.749], [1.721, 5.148, 9.764], [3.457, 1.497, 5.173], [0.268, 9.863, 21.94], [3.773, 2.09, 22.148], [9.201, 5.086, 15.174], [2.281, 6.407, 16.709], [5.329, 0.757, 19.824], [7.271, 0.617, 23.529], [5.535, 3.462, 20.267], [7.267, 9.863, 21.941], [5.013, 9.92, 13.639], [0.02, 0.987, 18.208], [8.95, 0.782, 20.064], [5.519, 7.024, 23.959], [7.261, 4.918, 19.832], [3.771, 0.616, 23.527], [8.921, 2.299, 18.53], [7.18, 10.236, 19.803], [1.907, 7.525, 18.326], [2.019, 8.454, 22.424], [9.02, 3.208, 22.444], [9.018, 4.582, 23.913], [2.021, 1.767, 23.964], [9.004, 7.504, 18.769], [5.52, 8.454, 22.424], [0.267, 10.175, 19.818], [1.666, 2.504, 14.314], [5.555, 2.31, 18.357], [5.704, 7.512, 18.442], [3.742, 4.739, 19.927], [3.753, 9.94, 19.826], [7.269, 5.874, 23.539], [3.769, 5.874, 23.538], [3.244, 1.515, 13.689], [9.019, 7.023, 23.959], [5.518, 9.828, 23.891], [1.928, 8.669, 20.272], [2.017, 4.582, 23.913], [5.521, 3.206, 22.445], [3.921, 3.789, 18.198], [5.543, 2.964, 16.319], [7.36, 8.853, 18.304], [0.269, 5.873, 23.537], [2.25, 3.601, 15.898], [3.768, 4.614, 21.959], [0.27, 0.617, 23.527], [9.041, 3.523, 20.253], [5.557, 8.744, 20.286], [0.064, 6.312, 18.177], [0.268, 4.615, 21.958], [5.519, 4.582, 23.912], [7.27, 4.616, 21.958], [2.129, 0.625, 19.708], [0.27, 2.092, 22.149], [9.022, 9.826, 23.892], [2.018, 7.023, 23.958], [4.189, 1.024, 17.392], [3.77, 7.338, 22.142], [0.269, 7.337, 22.14], [9.02, 8.453, 22.424], [2.16, 6.006, 19.626], [9.069, 6.038, 20.2], [2.022, 3.206, 22.444], [9.021, 1.766, 23.966], [7.269, 7.337, 22.141], [7.272, 2.092, 22.15], [7.277, 3.655, 18.275], [5.367, 6.01, 19.799], [0.274, 4.85, 19.814], [5.522, 1.766, 23.966], [2.021, 9.829, 23.892], [1.989, 3.542, 20.293], [9.078, 8.76, 20.315], [3.765, 9.862, 21.939], [7.235, 1.096, 18.216], [3.388, 10.345, 12.163], [5.125, 6.596, 16.884], [3.737, 8.538, 18.333], [8.977, 8.634, 15.257], [1.646, 9.078, 12.181], [9.826, 7.724, 12.894], [4.868, 1.166, 15.207], [9.602, 5.078, 13.009], [0.124, 3.708, 18.138], [5.606, 4.846, 14.384], [7.43, 6.334, 18.344], [0.218, 8.849, 18.18], [7.481, 3.658, 15.402], [10.467, 2.358, 13.186], [2.069, 2.118, 17.88], [9.771, 0.128, 16.164], [4.205, 0.981, 10.664], [0.515, 5.109, 16.323], [4.132, 4.934, 16.186]]}, "structure_after_r2SCAN": {"cell_angstrom": [10.5, 10.5, 29.0], "elements": "Si O O O O Si O Si O O O O O O O O Si O O O O Si Si O Si Si Si Si O O O O O O O O O Si O O O Si Si O O O Si O Si Si Si Si O O Si O O O O O O O Si Si O O Si Si O Si O O O O O O O Hf O O O O O O Hf Hf Hf Hf Hf Hf Hf O O Hf Hf Hf Hf Hf Hf Hf Hf Hf Hf O O O O O Hf O O O Hf O O Hf O O O O O O O O O O O O O Hf O O Hf O O O O O Hf O O O O O O Dy O O O O O Dy Dy O O O O Dy O La La O Dy Dy", "tags": "00000110011001011111111110001000100000011011111001110100100101001111111022111212111212111222212111111221221221112122111222122212221122221112211211111111111111111111", "positions_angstrom": [[9.438, 1.567, 7.17], [3.667, 6.087, 7.329], [10.252, 8.343, 5.549], [7.912, 2.169, 7.322], [0.241, 3.894, 8.451], [0.585, 8.083, 11.772], [3.592, 6.13, 13.16], [0.986, 3.529, 7.077], [6.335, 0.138, 7.084], [5.53, 8.554, 11.398], [4.009, 3.594, 9.853], [3.45, 8.221, 8.852], [4.907, 9.695, 5.192], [9.882, 4.758, 10.892], [9.073, 8.654, 8.048], [1.295, 1.381, 15.544], [8.957, 9.001, 13.682], [5.957, 2.855, 11.489], [6.054, 6.067, 11.813], [1.687, 2.426, 10.11], [1.302, 6.626, 11.877], [6.196, 7.226, 10.659], [5.256, 6.12, 13.259], [9.685, 10.467, 13.422], [0.014, 5.104, 9.486], [6.342, 1.71, 7.439], [2.511, 9.424, 8.262], [1.383, 8.343, 5.752], [7.51, 9.166, 12.994], [2.467, 2.821, 7.2], [5.47, 8.047, 7.132], [5.261, 2.635, 6.623], [8.857, 2.457, 16.277], [9.355, 0.16, 6.389], [1.267, 4.969, 6.403], [10.402, 2.577, 6.314], [9.43, 6.233, 8.789], [3.481, 10.419, 5.604], [10.253, 1.352, 8.563], [1.812, 10.361, 9.378], [5.408, 6.663, 9.365], [2.72, 5.62, 6.082], [2.472, 3.843, 10.296], [8.225, 1.606, 11.927], [5.983, 1.988, 8.985], [6.598, 2.017, 14.015], [2.168, 5.537, 12.686], [7.583, 8.795, 5.804], [6.082, 9.27, 6.269], [5.038, 2.353, 10.24], [7.114, 2.608, 12.588], [9.111, 7.702, 9.354], [2.229, 6.995, 5.319], [0.039, 0.71, 11.078], [9.071, 9.065, 6.46], [2.196, 9.582, 5.034], [1.116, 5.017, 13.821], [1.453, 8.596, 7.358], [3.56, 4.339, 5.416], [7.714, 7.619, 10.213], [3.37, 10.364, 7.244], [10.32, 8.195, 10.336], [4.518, 7.212, 8.141], [3.714, 2.834, 6.103], [7.864, 3.964, 13.056], [5.621, 7.584, 13.852], [9.724, 1.236, 12.365], [5.928, 8.899, 12.979], [2.477, 4.128, 11.924], [0.819, 1.12, 9.732], [1.728, 5.182, 9.703], [3.457, 1.497, 5.173], [0.227, 10.195, 21.756], [3.731, 2.421, 21.964], [9.13, 5.321, 15.089], [2.24, 6.706, 16.524], [5.33, 1.078, 19.735], [7.23, 0.949, 23.345], [5.513, 3.791, 20.09], [7.226, 10.195, 21.758], [4.994, 10.09, 13.515], [-0.003, 1.289, 18.073], [8.924, 1.096, 19.916], [5.478, 7.356, 23.776], [7.234, 5.23, 19.642], [3.729, 0.947, 23.343], [8.899, 2.586, 18.391], [7.166, 10.527, 19.64], [1.882, 7.843, 18.13], [1.978, 8.786, 22.24], [8.979, 3.539, 22.26], [8.977, 4.913, 23.729], [1.98, 2.099, 23.78], [8.965, 7.814, 18.569], [5.479, 8.786, 22.24], [0.253, 10.471, 19.652], [1.67, 2.737, 14.224], [5.528, 2.601, 18.256], [5.669, 7.819, 18.25], [3.712, 5.078, 19.756], [3.747, 10.283, 19.62], [7.228, 6.205, 23.355], [3.728, 6.206, 23.354], [3.261, 1.729, 13.647], [8.978, 7.354, 23.775], [5.477, 10.16, 23.707], [1.882, 8.98, 20.074], [1.976, 4.913, 23.729], [5.48, 3.538, 22.261], [3.895, 4.089, 18.045], [5.472, 3.162, 16.214], [7.322, 9.169, 18.103], [0.228, 6.205, 23.353], [2.216, 3.882, 15.779], [3.726, 4.946, 21.775], [0.229, 0.949, 23.343], [8.996, 3.85, 20.076], [5.523, 9.058, 20.093], [0.045, 6.625, 18.017], [0.227, 4.947, 21.774], [5.478, 4.914, 23.729], [7.229, 4.947, 21.774], [2.099, 0.939, 19.587], [0.229, 2.424, 21.965], [8.981, 10.158, 23.708], [1.977, 7.355, 23.774], [4.143, 1.244, 17.378], [3.729, 7.669, 21.958], [0.227, 7.668, 21.957], [8.979, 8.784, 22.24], [2.143, 6.325, 19.431], [9.027, 6.364, 20.01], [1.98, 3.538, 22.26], [8.979, 2.098, 23.782], [7.228, 7.668, 21.957], [7.23, 2.423, 21.966], [7.256, 3.963, 18.069], [5.328, 6.327, 19.606], [0.243, 5.181, 19.644], [5.481, 2.098, 23.782], [1.98, 10.16, 23.708], [1.947, 3.874, 20.106], [9.032, 9.072, 20.116], [3.724, 10.194, 21.755], [7.199, 1.4, 18.084], [3.305, 10.554, 12.188], [5.075, 6.897, 16.706], [3.708, 8.836, 18.16], [9.009, 8.771, 15.239], [1.624, 9.192, 12.18], [9.802, 7.839, 12.844], [4.852, 1.352, 15.165], [9.5, 5.336, 12.94], [0.08, 4.025, 17.976], [5.58, 5.011, 14.339], [7.396, 6.64, 18.163], [0.194, 9.168, 17.974], [7.441, 3.862, 15.35], [10.501, 2.431, 13.12], [2.034, 2.443, 17.781], [9.796, 0.365, 16.044], [4.205, 1.057, 10.642], [0.475, 5.383, 16.192], [4.086, 5.194, 16.067]]}, "notes_on_the_results": {"known_limit": "Where our DFT code holds a lanthanide's 4f shell in the core, it uses pslibrary's PAW files with an added f projector. That projector was set by agreement with VASP, so a repeat in VASP isn't wholly independent. "}, "run_times": ["melt and quench of 2 cells with the learned potential PET-MAD, 64 runs (164 atoms): 2,496 to 7,906 s each on 4 vCPUs (AMD EPYC, Intel Xeon).", "r²SCAN relaxation in our DFT code, 128 runs (164 atoms): 144 to 1,318 s each on 16 vCPUs (AMD EPYC, Intel Xeon).", "HSE06 single point in our DFT code, 4 runs (164 atoms): 440 to 667 s each on 16 vCPUs (AMD EPYC)."]}